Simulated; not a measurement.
{"formula": "Mn3ZnN", "space_group": "P2_1/m", "property": "magnetic ground state among collinear orders", "method": {"name": "r²SCAN", "program": "dft", "known_error": "On metals of V to Ni other than oxides and halides in our tests, it told rightly whether a magnet has a net moment or is an antiferromagnet in 82 of 96, made strong magnets' net moments 14% too large on average, and gave moments to 13 of 22 that have no magnetic order. Its competing phases and elements may have used any of our builds. Put on one zero, their energies agreed within 0.13 meV per atom in nine of ten, but about one magnetic run in fifty ended in another state."}, "notes": ["The moments are spins alone, and a site's is that within a sphere whose radius is about 0.4 of its atom's shortest bond.", "A label such as Mn1 counts that element's sites, in the structure's order.", "Plain r²SCAN's moments in the antiferromagnetic metals that we tested were about right where the measured ones are large, but 1 to 2 μB too high where those are about 2 μB or less. Plain r²SCAN also gives moments, small or large, to many metals that have no magnetic order.", "r²SCAN's large moments on Mn made several metals' volumes over 5% too large in our tests."], "caution": "Some of these results are doubtful; see the notes after them.", "structure": {"cell": {"a": 2.864, "b": 8.192, "c": 5.44, "beta": 104.77}, "sites": [["Mn", "2e", 0.0234, 0.25, 0.0461], ["Mn", "4f", 0.3825, 0.0298, 0.7364], ["Zn", "2e", 0.7806, 0.25, 0.4872], ["N", "2a", 0, 0, 0]], "relaxed_in": "r²SCAN", "starting_structure": "a calculated one from the Alexandria database"}, "values": {"magnetic_order": "antiferromagnetic", "kind_of_order_is_decided_in_this_method": true, "net_moment_μB_per_formula_unit": 0.0, "site_moments_μB": {"Mn1": [3.31, -3.31], "Mn2": [3.13, -3.13], "Zn": [0.07, -0.07], "N": [0.04, -0.04]}, "list_of_orders": [{"order": "spins opposed in none of the Mn2–Mn2 pairs at 2.75 Å, all of the Mn1–Mn2 pairs at 2.79 Å, all at 3.96 Å, none of the Mn2–Mn2 pairs at 3.99 Å and none of the Mn1–Mn1 pairs at 4.04 Å", "energy_meV_per_magnetic_atom": -53}, {"order": "the ground state's order (spins opposed in all of the Mn2–Mn2 pairs at 2.75 Å, half of the Mn1–Mn2 pairs at 2.79 Å, none at 3.96 Å, none of the Mn2–Mn2 pairs at 3.99 Å and none of the Mn1–Mn1 pairs at 4.04 Å)", "energy_meV_per_magnetic_atom": -50}, {"order": "spins opposed in none of the Mn2–Mn2 pairs at 2.75 Å, half of the Mn1–Mn2 pairs at 2.79 Å, none at 3.96 Å, all of the Mn2–Mn2 pairs at 3.99 Å and all of the Mn1–Mn1 pairs at 4.04 Å", "energy_meV_per_magnetic_atom": -25}, {"order": "parallel spins", "energy_meV_per_magnetic_atom": 0}]}, "ground_state": {"method": "r²SCAN", "program": "dft", "energy_above_hull_meV_per_atom": 29}, "notes_on_the_results": {"notes": ["By their coarse meshes of k-points, the list's energies can be several meV off.", "The crystal's relaxation began in space group Cmcm with 10 atoms in the primitive cell, and didn't keep that symmetry.", "The crystal lies 29 meV per atom above another structure of this formula, a measured one (COD 1009051) in space group Pm-3m.", "Spins are opposed in all of the Mn1–Mn2 pairs at 2.81 Å and in all of the Mn2–Mn2 pairs at 2.82 Å. The pairs that N bridges at over 140° are Mn–N–Mn at 3.98 to 4.12 Å (180°), all parallel.", "This is the lowest state found from 23 collinear starts. The list's distances and energies, per Mn, are from rougher runs with fewer k-points, on the structure relaxed from parallel spins. With the two compared states relaxed and with the full k-points, this state lies 71 meV per Mn below parallel spins. The order that is lowest in the list ends 7.7 meV per Mn above this one. The list leaves out further states, from −24 up."]}}